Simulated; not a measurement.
{"formula": "NdPO4", "space_group": "P2_1/c", "property": "the electronic and static permittivities, Born charges and optical vibrations at Γ", "method": {"name": "a repeat of the dielectric response, starting from the crystal as relaxed in r²SCAN", "program": "VASP 6.6.1", "run_in": "r²SCAN", "the_first_calculation_was_run_in": "r²SCAN", "as_run": ["VASP calculated the response to a field from finite fields, and the vibrations at Γ from displacements in r²SCAN, for the crystal as our DFT code relaxed it."], "by_quantity": ["birefringence: r²SCAN, of the electrons alone, at long wavelengths; in size", "refractive index: r²SCAN, of the electrons alone, at long wavelengths"], "the_first_calculation_in_general": "Perturbation theory gives the electronic permittivity and, except in most magnets, the Born charges. Where it can't take the ground state's functional, another stands in. Harmonic vibrations give the ions' part. Against measurements, r²SCAN's electronic permittivity was typically 5% off (HSE06's 2%), at worst 31% high or 66% low, and the top frequency 3%. Across 120 crystals, r²SCAN's static permittivity was typically 4% off below 20, and 21% above. Our DFT code gives the electrons' response and force constants. A repeat uses VASP. Our own scripts take slopes where runs give only forces or Berry phases, impose symmetry and sum rules, find the modes, and apply Gonze and Lee's formulas.", "caveats": ["VASP's response to a field is on a fixed k-mesh, and unlike our DFT code's has no test of its own error.", "Our PAW files hold the 4f electrons of Nd in the core, as those of a trivalent ion, so its 4f moments and levels are left out unless a method treats that shell by name."]}, "notes": ["VASP calculated the response to a field from finite fields, and the vibrations at Γ from displacements in r²SCAN, for the crystal as our DFT code relaxed it.", "VASP's response to a field is on a fixed k-mesh, and unlike our DFT code's has no test of its own error. We set its finite fields up to 2.5 times as strong as those from which VASP warns of tunnelling.", "The f projector that our DFT code uses for Nd was set by agreement with VASP, so the two codes aren't wholly independent here."], "values": {"electronic_permittivity": 3.31, "static_permittivity": 10.9, "refractive_index": 1.818, "birefringence": 0.069, "lowest_optical_vibration_at_Γ_in_cm⁻¹": 88, "highest_vibration_at_Γ_without_the_longitudinal_shift_in_cm⁻¹": 1096, "highest_vibration_at_Γ_with_the_longitudinal_shift_in_cm⁻¹": 1173}, "structure": {"cell": {"a": 6.412, "b": 6.985, "c": 8.151, "beta": 126.19}, "sites": [["Nd", "4e", 0.183, 0.1575, 0.2823], ["P", "4e", 0.3096, 0.6621, 0.1969], ["O", "4e", 0.1176, 0.6677, 0.6185], ["O", "4e", 0.1914, 0.505, 0.2507], ["O", "4e", 0.3357, 0.6043, 0.0275], ["O", "4e", 0.4133, 0.2123, 0.1249]], "relaxed_in": "r²SCAN", "starting_structure": "a measured one from the Crystallography Open Database"}, "notes_on_the_results": {"notes": ["Electronic permittivity ε∞, with the ions held: 3.22 along b, and from 3.22 to 3.47 in the plane of a and c, with a mean of 3.31. Well below the gap and above the vibrations, the mean gives a refractive index of 1.818, and the birefringence is 0.069.", "Born charges in e, as means over directions: Nd +4.11, P +3.58 (principal values +3.26, +3.36 and +4.12), O1 −1.94 (principal values −2.56, −1.74 and −1.52), O2 −1.93 (principal values −2.82, −1.90 and −1.07), O3 −1.93 (principal values −2.70, −1.84 and −1.24), O4 −1.89 (principal values −2.68, −1.94 and −1.05).", "Static permittivity, with the ions free and the cell held: 9.77 along b, and from 10.3 to 12.6 in the plane of a and c, with a mean of 10.9. Of the 7.59 that the ions add to the mean, 1.41 comes from the vibration at 206 cm⁻¹ (kinetic energy 54% O and 40% Nd), 1.09 from that at 162 cm⁻¹ (69% O, 21% Nd and 10% P) and 1.03 from that at 185 cm⁻¹ (69% O and 23% Nd). The lowest vibration that adds 0.1 or more is at 93 cm⁻¹ (83% Nd and 13% O), and adds 0.13. The polar vibrations' mean frequency, weighted by what each adds and taken over inverse squares, is 185 cm⁻¹.", "Optical vibrations at Γ, without the longitudinal shift, run from 88 to 1096 cm⁻¹, and number 69. The lowest one's kinetic energy is 74% Nd and 22% O, and the highest one's 58% O and 41% P. With the field that a long polar wave brings, the highest frequency in any direction is 1173 cm⁻¹."]}, "run_times": {"this_calculation": ["VASP, r²SCAN finite-field permittivity and Born charges with their ground state (24 atoms, 3×3×3 k-mesh): 31 min on 16 vCPUs (AMD EPYC).", "VASP, r²SCAN forces in one displaced cell for Γ phonons, 36 runs (24 atoms, 36 k-points): 1.9 to 4.6 min each on 16 vCPUs, summing to 98 min.", "Together these used 34 vCPU-hours."]}}